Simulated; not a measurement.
{"formula": "PbAu2S4", "space_group": "I4_1/a", "property": "effective masses", "method": {"name": "r²SCAN without spin–orbit coupling or phonons, as the bare bands' conductivity masses, averaged over each edge's carriers at 300 K", "program": "The DFT code and BoltzTraP2 26.3.1"}, "notes": ["A carrier's mass is the harmonic mean over directions.", "The distance to the next band is the least at one k-point, among the states within 0.1 eV of the edge.", "Coordinates of k are in the reciprocal axes of the conventional cell.", "The remaining notes are on the crystal's structure and ground state.", "Without spin–orbit coupling, the gap in r²SCAN of a compound of Pb, Bi or Po can be far wider than the real one, as it is in PbTe and Bi₂Te₃."], "caution": "Some of these results are doubtful; see the notes after them.", "structure": {"origin_choice": 2, "cell": {"a": 7.188, "c": 12.123}, "sites": [["Pb", "4a", 0, 0.25, 0.125], ["Au", "8d", 0, 0, 0.5], ["S", "16f", 0.1444, 0.0339, 0.3248]], "relaxed_in": "r²SCAN", "starting_structure": "a guess, made by putting other elements into another crystal's structure, and relaxing or resizing it with learned potentials"}, "values": {"electron_mass_mₑ": 0.93, "electron_masses_by_direction_mₑ": {"in the ab plane": 0.86, "along c": 1.1}, "electron_density_of_states_mass_mₑ": 0.91, "effective_density_of_conduction_states_at_300_K_per_cm3": 2.2e+19, "conduction_bottom_at": "Γ", "distance_to_the_next_conduction_band_eV": 1.05, "hole_mass_mₑ": 1.3, "hole_masses_by_direction_mₑ": {"in the ab plane": 1.0, "along c": 3.3}, "hole_density_of_states_mass_mₑ": 4.9, "effective_density_of_valence_states_at_300_K_per_cm3": 2.7e+20, "valence_top_at": "near k = (0.48, 0.18, 0)", "distance_to_the_next_valence_band_eV": 0.23}, "ground_state": {"method": "r²SCAN", "program": "dft", "energy_above_hull_meV_per_atom": 12, "magnetic_order": "none"}, "notes_on_the_results": {"notes": ["The gap of these bands, 0.27 eV, is well under HSE06's with spin–orbit coupling, 0.70, so their edges may be other states than the real ones, or have other shapes."], "on_the_method": {"known_error": "These bands' gap is far from HSE06's, which our tests don't cover, and a light band's mass can then be off by a factor of two or more."}}, "run_times": {"this_property": ["r²SCAN single point with band energies (14 atoms, 75 k-points, bands at 34 k-points): 20 s on 4 vCPUs (Intel Xeon).", "r²SCAN single point with band energies, 5 runs (14 atoms, 75 k-points): from 9 s (bands at 51 k-points) to 41 s (bands at 320 k-points) on 16 vCPUs (Intel Xeon), summing to 2.4 min.", "BoltzTraP2, band interpolation and Boltzmann transport (14 atoms, 4 bands, 540 irreducible k-points): 14 s on 4 vCPUs (Intel Xeon).", "Together these used 41 vCPU-minutes."]}}